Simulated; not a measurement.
{"step": "CH3C* → CH2C* + H*", "face": "Mo(321)", "about": "Part of a network of reactions for the thermal atomic layer deposition of Mo on itself. The slab was cut from the crystal at rev-vdW-DF2's lattice (a = 3.149 Å), and is 8.2 Å thick, with its lowest 45% of atoms held. It has narrow (110) terraces, between close-packed steps. In rev-vdW-DF2's tests of this slab with Cl, CO and an adatom, a finer k-mesh than the energies' moved an energy of adsorption by up to 0.02 eV (0.9%), a wider cell (where the site was the same) by 0.010 eV (0.5%), and more held layers by 0.007 eV (0.4%), where the percentages are of those energies' mean size.", "method": "Plane-wave PAW DFT in our DFT code. rev-vdW-DF2 made the structures and vibrations, from starts that learned potentials proposed, and r²SCAN+rVV10, optB88-vdW and RPBE are single points on those structures. optB88-vdW is close kin to rev-vdW-DF2, so their agreement shows little, and RPBE has no dispersion, so it binds large fragments too weakly. A star marks what is adsorbed. Each fragment is alone in its cell on a clean face, where a film that grows is crowded and rough. Energies are electronic, with no zero-point energy unless they say so. The slab is Mo66, with its lowest 30 atoms held, in a cell of 1.11 nm² by 25 Å, with a dipole correction. Its k-mesh is 2×2 shifted for structures and 3×3 for energies, which are extrapolated from a Gaussian smearing of 0.2 eV. Each energy had a search for lower electronic states. rev-vdW-DF2's also tested for a magnet, and the other methods have spin only where it found one. Wavenumbers are with the slab held still, so by the reduced mass the stretch of a bond to one of its atoms is too low, by up to about half where that atom is much the lighter. Reactants and products are each at their lowest found, and apart, from runs that aren't among those timed here. Atoms count as bonded within 1.22 times the sum of their covalent radii plus 0.1 Å, and hollows of different stacking aren't told apart.", "search": "The learned potential PET-MAD began 18 scans and 40 guesses with the bonds half made, and refined the lowest, which it also tried at 24 other places. Another learned potential climbed from 32 copies of the lowest tops. DFT tried 3 of the lowest paths, and a lower one may exist. Moves between sites and conformers are taken to be faster than the step. One calculator jumped between all these structures, which is the likely cause of any warning on its trajectory's energy.", "known_errors": ["Against 15 barriers of small molecules on Ru, Rh, Ir and NiAl, derived from measurements (three are those of functionals that match molecular beams, one of them RPBE), the mean absolute error was 0.41 eV (46% of the mean size) in rev-vdW-DF2, 0.50 (55%) in r²SCAN+rVV10, 0.35 (39%) in optB88-vdW and 0.16 (18%) in RPBE. On average rev-vdW-DF2 put the 7 from the gas 0.56 eV (77%) too low, the 5 splittings on the surface 0.29 eV (31%) too low and the 3 recombinations 0.28 eV (22%) too high. In rev-vdW-DF2, 29 differences between them of over 0.2 eV (0.87 on average) were 58% off, and 86% had the right sign. So rev-vdW-DF2 missed our pass mark (0.2 eV and 25%, with differences under 50% off and 85% right in sign). RPBE met it. Trends between faces are barely tested. No measured case had a halogen, a precursor or a large ligand, or was on Mo or a silicide.", "A random 162 steps were searched again on PET-MAD alone, about three times as hard and from another seed. In rev-vdW-DF2 its top was over 0.1 eV lower (about 14% of a typical barrier) in 24, and that much higher in 11. Only 10 of the lower ones were converged saddles that lead to the products, and those were at most 0.5 eV lower.", "As a test of the program alone, VASP made r²SCAN+rVV10 single points on the same structures for 1099 steps of smaller fragments without spin. Its barriers differed from our DFT code's by a mean 0.004 eV (0.6% of their mean size), and by at most 0.03."], "outcome": "The top is a saddle that was converged on DFT's forces, with a negative curvature along its mode. DFT relaxations from its two sides gave the structures before and after it. Those could stop at 0.05 eV/Å, so either may be a shelf and no true minimum.", "top_above_the_reactants_eV": {"rev-vdW-DF2": 0.27, "r²SCAN+rVV10": 0.27, "optB88-vdW": 0.3, "RPBE": 0.29, "range": "0.03 eV, 11% of their mean size (0.03 eV without RPBE)"}, "reaction_energy_eV": {"rev-vdW-DF2": -0.57, "r²SCAN+rVV10": -0.69, "optB88-vdW": -0.53, "RPBE": -0.46, "range": "0.23 eV, 41% of their mean size (0.16 eV without RPBE)", "signs": "agree"}, "rates": {"about": "By transition-state theory, at kT/h over the highest in free energy of the top and the two sides, with no tunnelling, diffusion or count of equivalent paths. Where two fragments meet, a constant is per site, and is to be multiplied by both coverages. The adsorbate's atoms vibrate harmonically on a rigid slab, with imaginary modes and those under 50 cm⁻¹ raised to that, which understates the entropy of what is loosely bound.", "°C": [200, 300, 400], "forward": {"rev-vdW-DF2_zero_point_change_to_the_top_eV": -0.12, "rev-vdW-DF2_prefactor_over_the_top_at_300_°C_per_s": "5.6e+12", "log10_rate_constant_per_s": {"rev-vdW-DF2": [11.1, 11.5, 11.7], "r²SCAN+rVV10": [11.1, 11.4, 11.7], "optB88-vdW": [10.8, 11.2, 11.4], "RPBE": [10.9, 11.2, 11.5], "range": [0.3, 0.3, 0.3], "range_without_RPBE": [0.3, 0.3, 0.3]}}, "backward": {"rev-vdW-DF2_zero_point_change_to_the_top_eV": 0.02, "rev-vdW-DF2_prefactor_over_the_top_at_300_°C_per_s": "1.2e+13", "log10_rate_constant_per_s": {"rev-vdW-DF2": [3.9, 5.6, 6.7], "r²SCAN+rVV10": [2.6, 4.5, 5.8], "optB88-vdW": [4.0, 5.6, 6.7], "RPBE": [4.8, 6.3, 7.4], "range": [2.2, 1.8, 1.6], "range_without_RPBE": [1.4, 1.1, 0.9]}}}, "in_rev-vdW-DF2": {"apart": {"CH3C*": "C to 4 Mo; C to 1 Mo; H to 1 Mo", "CH2C*": "C to 3 Mo (×2); H to 1 Mo", "H*": "H to 2 Mo"}, "along_the_path": {"before": {"eV_against_the_top_on_the_structures_mesh": -0.27, "parting_C2–H5_Å": 1.17, "bonded": "C to 4 Mo; C to 1 Mo; H to 1 Mo"}, "top": {"eV_against_the_top_on_the_structures_mesh": 0.0, "parting_C2–H5_Å": 1.55, "bonded": "C to 4 Mo; C to 1 Mo; H to 1 Mo"}, "after": {"eV_against_the_top_on_the_structures_mesh": -0.53, "parting_C2–H5_Å": 2.75, "bonded": "C to 4 Mo; C to 1 Mo; H to 2 Mo"}}, "at_the_top": {"bonds_to_the_slab_Å": {"C1–Mo(s)": [2.16, 2.19, 2.21, 2.25], "C2–Mo(s)": [2.36], "H5–Mo(s)": [1.85]}, "own_bonds_Å": {"C1–C2": 1.45, "C2–H3": 1.1, "C2–H4": 1.1}, "bader_charge_e": -1.16, "bader_charges_e": {"C1": -0.9, "C2": -0.12, "H3": 0.04, "H4": 0.04, "H5": -0.22}, "work_function_eV": {"clean": 4.45, "with_it": 4.28}, "d_band_centre_of_the_bonded_atoms_when_clean_eV": -0.2, "largest_move_of_a_slab_atom_Å": 0.2, "wavenumbers_cm-1": "916i 180 281 307 383 439 597 844 975 1060 1147 1389 1569 2938 3007", "structure_Å": "C1 0.00 0.00 0.17; C2 -0.42 -0.21 1.54; H3 -0.90 0.63 2.05; H4 0.25 -0.77 2.22; H5 -1.82 -0.87 1.51; Mo(s) -1.31 0.64 -1.46; Mo(s) 0.78 -1.27 -1.46; Mo(s) 1.62 1.16 -0.68; Mo(s) -1.23 -1.88 0.08"}}, "run_times": ["a search for a fragment's poses with the learned potential PET-MAD (71 atoms): 226 s on 16 vCPUs (Intel Xeon).", "a search for a step's saddles with the learned potential PET-MAD (71 atoms): 412 s on 16 vCPUs (Intel Xeon).", "rev-vdW-DF2 search for a saddle and its ends in our DFT code, with the learned potential PET-MAD choosing the steps (71 atoms): 2,353 s on 16 vCPUs (Intel Xeon).", "rev-vdW-DF2 relaxation of a slab in our DFT code (66 atoms): 29 s on 16 vCPUs (AMD EPYC).", "rev-vdW-DF2 single point on a slab in our DFT code, with a search for lower electronic states, 3 runs (66 to 71 atoms): 16 to 442 s each on 16 vCPUs (AMD EPYC, Intel Xeon).", "r²SCAN+rVV10 single point on a slab in our DFT code, with a search for lower electronic states, 2 runs (66 to 71 atoms): 117 to 237 s each on 16 vCPUs (AMD EPYC, Intel Xeon).", "optB88-vdW single point on a slab in our DFT code, with a search for lower electronic states, 2 runs (66 to 71 atoms): 36 to 81 s each on 16 vCPUs (AMD EPYC).", "RPBE single point on a slab in our DFT code, with a search for lower electronic states, 2 runs (66 to 71 atoms): 34 to 51 s each on 16 vCPUs (AMD EPYC).", "searches for saddles and their ends with a learned potential, and not DFT (71 atoms): 23 s on one shared H100.", "rev-vdW-DF2 force constants of an adsorbate by finite differences in our DFT code (71 atoms): 703 s on 16 vCPUs (AMD EPYC)."]}